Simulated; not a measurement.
{"formula": "Sr2CoScPO3", "space_group": "P4/nmm", "property": "band gap", "method": {"name": "HSE06, without phonons or spin–orbit coupling", "program": "dft", "known_error": "In our tests HSE06 left no gap in two magnets that are measured to have one of about 1 eV or more."}, "notes": ["The calculation keeps the crystal's symmetry, so it could miss a gap that needs orbitals or charges to order, or atoms to pair.", "The remaining notes are on the crystal's structure and ground state.", "Without a U, r²SCAN can turn an insulating oxide or halide with moments into a metal.", "r²SCAN can give a metal moments that are too large, or that the real one lacks, and can choose the wrong order."], "caution": "The crystal's structure or ground state is in some doubt; see the notes after the results.", "values": {"band_gap_eV": 0.0, "sizes_of_the_largest_moments_within_atomic_spheres_μB": {"Co": 0.9}}, "structure": {"origin_choice": 2, "cell": {"a": 4, "c": 15.38}, "sites": [["Sr", "2c", 0.25, 0.25, 0.1771], ["Sr", "2c", 0.25, 0.25, 0.4117], ["Co", "2a", 0.75, 0.25, 0], ["Sc", "2c", 0.25, 0.25, 0.698], ["P", "2c", 0.25, 0.25, 0.9337], ["O", "2c", 0.25, 0.25, 0.5688], ["O", "4f", 0.75, 0.25, 0.279]], "relaxed_in": "r²SCAN", "starting_structure": "a calculated one from the Open Quantum Materials Database"}, "ground_state": {"method": "r²SCAN", "program": "dft", "energy_above_hull_meV_per_atom": 0, "band_gap_eV": 0.0, "magnetic_order": "ferromagnetic", "kind_of_order_is_decided_in_this_method": false}, "notes_on_the_results": {"notes": ["Neither spin has a gap at the Fermi level in HSE06.", "The remaining notes are on the crystal's structure and ground state.", "The magnetic order is undecided, since the lowest states are too close to rank with confidence."]}, "run_times": {"this_property": ["HSE06 single point with band energies (16 atoms, 98 k-points, bands at 6 k-points, spin-polarised): 4.7 min on 16 vCPUs (AMD EPYC).", "HSE06 single point with band energies (16 atoms, 98 k-points, bands at 6 k-points, spin-polarised): 4.0 min on 32 vCPUs (AMD EPYC).", "PBEsol+U single point, 4 runs (16 atoms, 16 k-points, spin-polarised): 7 to 46 s each on 4 vCPUs, summing to 76 s.", "PBEsol+U search for the lowest filling of the orbitals (16 atoms, 16 k-points, spin-polarised, light settings): 20 s on 4 vCPUs (AMD EPYC).", "Together these used 3.5 vCPU-hours."]}}